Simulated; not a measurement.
{"formula": "La4Zn2Al", "space_group": "R-3m", "property": "orbital make-up of the electronic states", "method": {"name": "r²SCAN, with Löwdin's projections of the states", "program": "our DFT code", "known_error": "In our tests on 61 crystals, our DFT code and VASP agreed within 0.05 eV on a centre and 1 point on a share nine times in ten, but another choice of orbitals often changes a share by 10 to 60% of itself, and typically moves a centre by 0.1 eV, or by 0.3 for an early metal's d and 0.7 for a metal's p."}, "notes": ["Our DFT code projects the states on free atoms' orbitals, made orthogonal by Löwdin's method, and our own script averages over energy, so counts and shares are approximate.", "A shell's centre is the mean energy of the middle 80% of its filled states, over all its element's atoms, and its marks are the means around their 10% and 90% points. Its count includes its share of the bonds, so a formally empty shell has one too.", "In our tests against measurement (in arXiv:1505.05245 and arXiv:2007.11150), r²SCAN put the d states of Zn and Cd 1.6 to 3.2 eV too high.", "Energies are from the Fermi level, and states are counted down to −12 eV, or −17 for La 5d, Zn 3d and Al 3p. A shell may have gaps between its marks, so its centre is a mean and needn't be a level. Weight in a distant band can pull a mark far out, and the centre too.", "Densities of states are of both spins, and are converged to about 5%, except beside narrow peaks and in dips. Those at the Fermi level are averaged over about 0.1 eV, so beside a steep edge they take in its tail.", "The rest of the states lies in shells that aren't named, such as most elements' outer s, or in no orbital, as between the atoms. Most metals' empty p shells aren't projected on, so their neighbours' counts and shares take in part of that weight.", "The d shell of La is wide enough to take in part of the neighbours' states, so its weight in the filled states and at the Fermi level can be too high.", "The f shell of La is empty in the free atom, so its count is mixed in from other states, and its weight in the filled states and at the Fermi level depends much on the projection."], "caution": "The crystal's structure or ground state is in some doubt; see the notes after the results.", "structure": {"cell": {"a": 5.251, "c": 25.439}, "sites": [["La", "6c", 0, 0, 0.1302], ["La", "6c", 0, 0, 0.3825], ["Zn", "6c", 0, 0, 0.2559], ["Al", "3a", 0, 0, 0]], "relaxed_in": "r²SCAN", "starting_structure": "a calculated one from the Alexandria database"}, "values": {"filled_shells": {"La 5d": {"electrons_per_atom": 2.5, "centre_eV": -1.39, "lower_mark_eV": -4.3, "upper_mark_eV": -0.2}, "La 4f": {"electrons_per_atom": 0.1, "centre_eV": -0.89, "lower_mark_eV": -3.4, "upper_mark_eV": -0.2}, "Zn 3d": {"electrons_per_atom": 9.9, "centre_eV": -7.19, "lower_mark_eV": -7.2, "upper_mark_eV": -7.1}, "Al 3p": {"electrons_per_atom": 2.1, "centre_eV": -1.43, "lower_mark_eV": -3.4, "upper_mark_eV": -0.6}}, "states_at_the_fermi_level_per_eV_per_atom": 0.75, "mean_states_per_eV_per_atom_in_ranges_from_the_fermi_level": {"−1.5 to 0 eV": 0.93, "−0.3 to 0 eV": 0.93, "0 to 0.3 eV": 1.03, "0 to 1.5 eV": 1.14}, "shares_at_the_fermi_level_percent": {"La 5d": 78, "La 4f": 6, "Al 3p": 3, "Zn 3d": 1, "the rest": 12}, "states_at_the_fermi_level_per_eV_per_atom_of_its_element": {"La 5d": 1.02, "La 4f": 0.084, "Zn 3d": 0.014, "Al 3p": 0.17}}, "ground_state": {"method": "r²SCAN", "program": "our DFT code", "energy_above_hull_meV_per_atom": 91, "magnetic_order": "antiferromagnetic", "kind_of_order_is_decided_in_this_method": false}, "notes_on_the_results": {"notes": ["Within 1.5 eV of the Fermi level the density of states, per eV and atom and averaged over about 0.1 eV, is highest (1.87) at +1.35 eV. Within 1.5 eV of the Fermi level it is lowest (0.61) at the lower end of that range.", "The remaining notes are on the crystal's structure and ground state.", "The magnetic order is undecided, since the lowest states are too close to rank with confidence. DFT often gives a metal weak moments that the real one lacks, so this one's may not be real."]}, "run_times": {"this_property": ["Our DFT code, r²SCAN single point with density of states (14 atoms, 8×8×8 k-mesh, 15×15×15 k-mesh for the density of states, spin-polarised): 3.4 min on 16 vCPUs (AMD EPYC)."]}}